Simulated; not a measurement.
{"title": "CHF₃ breaking its C–F bond, on bare Ti(0001)", "sort": "an etchant's dissociation", "process": "chemical etching, by neutral molecules or atoms in a vacuum, with no ions, light or solvent", "equation": "the surface + CHF₃(g) → CHF (on 3 Ti) + 2 F (each on 3 Ti)", "notation": "A star marks an atom that is bound to the rest of the solid, a dot a dangling bond, and (g) one molecule or atom in the gas.", "surface": "bare Ti(0001).", "molecules": ["CHF₃, trifluoromethane"], "series": [{"series": "A molecule breaks one of its bonds on a bare surface (the surface: bare Ti(0001))", "what_changes": "the etchant", "here": "CHF₃"}, {"series": "A molecule breaks one of its bonds on a bare surface (the etchant: CHF₃)", "what_changes": "the surface and its site", "here": "bare Ti(0001)"}], "method": {"slab": "The slab was cut from the bulk crystal, with 4 atomic layers. The lowest 2 are held at the bulk's places. For this record DFT relaxed all but the 32 held atoms of the slab's 64 (Ti₆₄), in a periodic cell of 11.71 by 11.71 Å at 120° (1.19 nm²) that is 25 Å high.", "dft": "Plane-wave PAW DFT, with a cutoff of 570 eV (around which the plane waves fade out), a 3×3 mesh of k-points centred on Γ, Gaussian smearing of 0.2 eV and a dipole correction. Each gas is one molecule in a box, at the same cutoff. Structures were converged on r²SCAN+rVV10's own forces, to 0.03 eV/Å unless a doubt says otherwise, by our optimiser, in which a learned potential only chooses the next point. Each energy is then a single point with a search for lower electronic states, magnetic ones included. That search keeps the metal's magnetic order.", "search": "Paths were searched with the potential PET-MAD (PET-MAD-S 1.6, learned from r²SCAN without spin), with D3(BJ) added. From 2 choices of reacting atoms it relaxed 133 poses with the bonds half made, tried to climb from 27 of them to saddles, and drove the bonds from 10 other starts, and found 30 paths, repeats included. The choices were of these sorts: with only F drawn to Ti; with F drawn to Ti and C to Ti. 2 of the lowest paths were then tried in DFT. The record gives one that runs downhill from the gas if there is one, and otherwise the lowest, preferring those without side reactions. Each saddle has a negative curvature in DFT, and was followed down on both sides. A lower path, or another reaction altogether, may exist. Any barrier between the gas and the path's start wasn't searched for in DFT. Beside those counts, a second search from 40 new starts, with another learned potential, offered DFT no further path. The lowest product was sought from poses of the whole gas, and then by 390 relaxations in another learned potential, with the fragments set down at random sites or as in like cases' products. DFT relaxed 5 of the forms that those searches gave. The times that are listed leave out those searches' runs on the potentials.", "zero_point_terms": "They are harmonic, from the vibrations of 7 atoms at and around the reacting bonds, with all the others held.", "warnings": "The optimiser's points go through the program's interface for dynamics, which can warn of a trajectory's energy whenever the search jumps to an unrelated structure. A real change of electronic state at a given structure shows against its single point, and is then listed as a doubt."}, "known_errors": ["This sort of step hasn't been checked against measurements. Where 17 saddles from the same search were set against experiments, mostly for small molecules on silicon and metals, r²SCAN+rVV10's energy from the gas was off by 0.38 eV on average (70% of their mean size), and too low in 16. In a related check of 14 measured bonds of H, O, Cl and I atoms to metals, r²SCAN+rVV10 overbound by a mean 12% (28% in the four with a halogen), where RPBE erred by 5%.", "In a random 44 steps with a whole barrier, a harder search from another seed moved that by a mean 0.04 eV (3%), and lowered no highest saddle by over 0.05 eV, but in two it found only a barrier 0.3 or 0.5 eV (5 or 48%) higher. Of eight with a partial or stray path, it lowered one by 1.05 eV (75% of those barriers' mean). Of 11 with no barrier, it gave a saddle in one. ", "Energies are electronic ones, extrapolated to no smearing, with no zero-point, thermal or entropy terms and no spin–orbit coupling. They hold for this slab and coverage, and the slab's size wasn't varied for this case."], "doubts": ["Some of these results are doubtful; see the notes after them."], "reacting_bonds": {"mechanism_searched": "One C–F bond parts. The halves were drawn towards open atoms of the surface, but are free to end anywhere, or to part further.", "site_and_mechanism": "with F drawn to Ti and C to Ti", "bonds_to_break": ["F67–C65"], "pairs_that_the_search_drew_together": ["Ti49–F67", "Ti50–C65"]}, "outcome": "One saddle was found on the path. The lowest product found with no other bond of the gas parted is CHF₂ (on 3 Ti) + F (on 3 Ti). At another site the product's fragments didn't hold, but parted further as DFT relaxed them, for a reaction energy of -10.64 eV in r²SCAN+rVV10.", "values": [{"quantity": "barrier", "definition": "The energy of the saddle less that of the path's start.", "eV": {"r²SCAN+rVV10": 0.63, "rev-vdW-DF2": 0.31, "RPBE": 0.7}, "agreement": "The slab's 2 methods with dispersion span 0.32 eV, or 51% of r²SCAN+rVV10's value.", "zero_point_term_to_add_eV": {"r²SCAN+rVV10": -0.06}}, {"quantity": "saddle's energy from the gas", "definition": "The energy of the saddle less that of the reactants apart. It's negative where the saddle lies below the gas's level.", "eV": {"r²SCAN+rVV10": 0.44, "rev-vdW-DF2": 0.13, "RPBE": 0.82}, "zero_point_term_to_add_eV": {"r²SCAN+rVV10": -0.06}}, {"quantity": "reverse barrier", "definition": "The energy of the saddle less that of the path's end.", "eV": {"r²SCAN+rVV10": 7.33, "rev-vdW-DF2": 6.96, "RPBE": 6.48}, "agreement": "The slab's 2 methods with dispersion span 0.37 eV, or 5% of r²SCAN+rVV10's value.", "zero_point_term_to_add_eV": {"r²SCAN+rVV10": 0.08}}, {"quantity": "largest rise", "definition": "Each method's own largest rise from one state to a later one, between the reactants and the products, among the states that it calculated. In r²SCAN+rVV10 it's from the path's start to the saddle.", "eV": {"r²SCAN+rVV10": 0.63, "rev-vdW-DF2": 0.31, "RPBE": 0.82}, "agreement": "The slab's 2 methods with dispersion span 0.32 eV, or 51% of r²SCAN+rVV10's value.", "zero_point_term_to_add_eV": {"r²SCAN+rVV10": -0.06}}, {"quantity": "adsorption energy", "definition": "The energy of the path's start less that of the reactants apart. It's negative where the gas binds, before it reacts. Only places near the reacting sites were searched.", "eV": {"r²SCAN+rVV10": -0.19, "rev-vdW-DF2": -0.17, "RPBE": 0.12}, "zero_point_term_to_add_eV": {"r²SCAN+rVV10": 0.0}}, {"quantity": "reaction energy", "definition": "The energy of the path's end less that of the reactants apart. It's negative where the step releases energy. The product is the minimum in which this path ends, and may not be the lowest.", "eV": {"r²SCAN+rVV10": -6.89, "rev-vdW-DF2": -6.83, "RPBE": -5.66}, "zero_point_term_to_add_eV": {"r²SCAN+rVV10": -0.13}}, {"quantity": "reaction energy to the lowest product found, with no further reaction", "definition": "The energy of the same bond's splitting, to the lowest product of a separate search over sites and conformers, which a learned potential proposed and DFT relaxed. No path to that product was calculated. This case's series take this value. In it C65 is bonded to H66, F68, F69, Ti50, Ti51 and Ti55; F67 is bonded to Ti54, Ti49 and Ti50. The path's own product is lower, but has reacted further.", "eV": {"r²SCAN+rVV10": -3.81, "rev-vdW-DF2": -3.83, "RPBE": -2.74}}], "rate_constants": {"about": "log₁₀ of rates in s⁻¹ over one saddle at one site, by harmonic transition-state theory. Each takes its method's energies, and r²SCAN+rVV10's quantum vibrations of the atoms that the zero-point terms cover, with those under 50 cm⁻¹ raised to that. The spread is that of the methods with dispersion. It isn't the whole error, since tunnelling, other paths, anharmonic motion and the other atoms' entropy are left out. None is given where a barrier is too low for the theory, or from a molecule that the method binds by under 3kT. They haven't been checked against measurements, and aren't rates of growth or etching.", "tables": [{"of": "From the gas over the saddle. It's for a free site and an ideal gas at 1 Torr, and holds while adsorbed molecules mostly desorb again. None is given where they would mostly fill the site.", "rates": [{"celsius": 25, "log10_per_second": {"r²SCAN+rVV10": -4.9, "rev-vdW-DF2": 0.3, "RPBE": -11.4}, "spread_in_decades": 5.2}, {"celsius": 250, "log10_per_second": {"r²SCAN+rVV10": -1.6, "rev-vdW-DF2": 1.4, "RPBE": -5.3}, "spread_in_decades": 3.0}, {"celsius": 600, "log10_per_second": {"r²SCAN+rVV10": 0.4, "rev-vdW-DF2": 2.2, "RPBE": -1.8}, "spread_in_decades": 1.8}]}, {"of": "From the path's start over the saddle. The molecule can desorb instead, so this doesn't rank gases by how readily they react.", "rates": [{"celsius": 25, "log10_per_second": {"r²SCAN+rVV10": 2.6, "rev-vdW-DF2": 8.0, "RPBE": null}, "spread_in_decades": 5.4}, {"celsius": 250, "log10_per_second": {"r²SCAN+rVV10": 6.8, "rev-vdW-DF2": 9.9, "RPBE": null}, "spread_in_decades": 3.1}]}, {"of": "Backwards from the path's end over the saddle.", "rates": [{"celsius": 25, "log10_per_second": {"r²SCAN+rVV10": -111.1, "rev-vdW-DF2": -105.0, "RPBE": -96.8}, "spread_in_decades": 6.1}, {"celsius": 250, "log10_per_second": {"r²SCAN+rVV10": -57.1, "rev-vdW-DF2": -53.6, "RPBE": -49.0}, "spread_in_decades": 3.5}, {"celsius": 600, "log10_per_second": {"r²SCAN+rVV10": -28.5, "rev-vdW-DF2": -26.4, "RPBE": -23.6}, "spread_in_decades": 2.1}]}]}, "notes": ["rev-vdW-DF2's values are less sure, since the program warned of the surface before the step, the path's start, the saddle and the path's end (unconfirmed state).", "In rev-vdW-DF2 the atoms' moments differ much from r²SCAN+rVV10's in the surface before the step, the path's start, the saddle and the path's end.", "In RPBE the atoms' moments differ much from r²SCAN+rVV10's in the surface before the step, the path's start, the saddle and the path's end."], "states": {"about": "All of these are r²SCAN+rVV10's, unless a key names another method. An atom's number is its place in the cell, and a bonded neighbour is any atom within about 1.3 times the sum of the covalent radii, which at a saddle can be a mere contact. Energies count from the surface before the step, with any arriving gas far away. An imaginary wavenumber is from DFT's curvature along a direction that the optimiser's model gave, so its size is a lower limit. Stiff vibrations are the harmonic ones above 1300 cm⁻¹, of the atoms around the reacting bonds alone. Bader's charges are left out where their basins were doubtful, and on a slab with covalent bonds between like atoms, where their signs can mislead. Löwdin's are on another scale, and are too positive by the electrons that their orbitals miss, as their mean shows. Atoms' moments are Hirshfeld's. Where a molecule has no bound empty level, its LUMO is a state of its box. A d band's centre is taken from 10 eV below the Fermi level to 5 eV above. The dipole is the whole cell's, and is positive where its positive end is on top.", "in_order": [{"state": "the surface before the step", "is": "a minimum", "bonded_neighbours_Å": {"Ti49": "9 Ti at 2.77 to 2.93", "Ti50": "9 Ti at 2.77 to 2.93"}, "loewdin_charges_e": {"Ti49": 0.2, "Ti50": 0.2, "mean of all atoms": 0.18}, "moments_muB": {"cell": 0.58, "Ti49": -1.5, "Ti50": -1.5}, "work_function_eV": 4.06, "d_band_centres_from_the_fermi_level_eV": {"Ti49": 1.01, "Ti50": 1.01}, "cell's_moment_by_method_muB": {"r²SCAN+rVV10": 0.6, "rev-vdW-DF2": 13.9, "RPBE": 1.9}, "dipole_e_Å": 0.01}, {"state": "the arriving gas", "is": "a molecule of CHF₃", "lengths_Å": {"F67–C65": 1.34}, "stiff_vibrations_per_cm": [1378, 1383, 3103], "bonded_neighbours_Å": {"C65": "H66 1.09, F68 1.34, F67 1.34, F69 1.34", "F67": "C65 1.34"}, "bader_charges_e": {"C65": 1.93, "F67": -0.67}, "loewdin_charges_e": {"C65": 0.82, "F67": -0.25, "mean of all atoms": 0.06}, "homo_lumo_gap_eV": {"r²SCAN+rVV10": 9.86}}, {"state": "the path's start", "is": "a minimum", "energy_eV": -0.19, "lengths_Å": {"F67–C65": 1.37, "Ti49–F67": 4.0, "Ti50–C65": 3.63}, "stiff_vibrations_per_cm": [1355, 1385, 3064], "bonded_neighbours_Å": {"Ti49": "9 Ti at 2.76 to 2.93", "Ti50": "9 Ti at 2.82 to 2.93", "C65": "H66 1.09, F69 1.33, F68 1.33, F67 1.37", "F67": "C65 1.37"}, "loewdin_charges_e": {"Ti49": 0.2, "Ti50": 0.27, "C65": 0.81, "F67": -0.26, "mean of all atoms": 0.17}, "moments_muB": {"cell": 0.6, "Ti49": -1.48, "Ti50": -1.39, "C65": -0.04, "F67": -0.06}, "work_function_eV": 4.06, "dipole_e_Å": 0.01}, {"state": "the saddle", "is": "a saddle", "energy_eV": 0.44, "lengths_Å": {"F67–C65": 1.66, "Ti49–F67": 2.34, "Ti50–C65": 3.41}, "imaginary_wavenumber_per_cm": 770, "stiff_vibrations_per_cm": [1394, 3106], "bonded_neighbours_Å": {"Ti49": "F67 2.34, 9 Ti at 2.78 to 3.00", "Ti50": "F67 2.32, 9 Ti at 2.76 to 2.98", "C65": "H66 1.09, F68 1.29, F69 1.29, F67 1.66", "F67": "C65 1.66, Ti50 2.32, Ti49 2.34, Ti54 2.35"}, "loewdin_charges_e": {"Ti49": 0.25, "Ti50": 0.2, "C65": 0.73, "F67": -0.39, "mean of all atoms": 0.17}, "moments_muB": {"cell": 2.03, "Ti49": -1.27, "Ti50": -1.07, "C65": -0.12, "F67": -0.09}, "work_function_eV": 3.33, "dipole_e_Å": 0.48, "other_bonds_since_the_reactants": "Ti54–F67 formed"}, {"state": "the path's end", "is": "a minimum", "energy_eV": -6.89, "lengths_Å": {"F67–C65": 3.28, "Ti49–F67": 2.09, "Ti50–C65": 2.26}, "stiff_vibrations_per_cm": [1495, 2532], "bonded_neighbours_Å": {"Ti49": "F67 2.09, 9 Ti at 2.80 to 2.96", "Ti50": "F67 2.09, C65 2.26, 9 Ti at 2.75 to 3.03", "C65": "H66 1.14, F68 1.37, Ti51 2.01, Ti50 2.26, Ti62 2.50", "F67": "Ti54 2.08, Ti50 2.09, Ti49 2.09"}, "loewdin_charges_e": {"Ti49": 0.36, "Ti50": 0.45, "C65": -0.41, "F67": -0.5, "mean of all atoms": 0.16}, "moments_muB": {"cell": 5.55, "Ti49": -0.98, "Ti50": -0.59, "C65": -0.03, "F67": -0.05}, "work_function_eV": 4.11, "dipole_e_Å": -0.02, "other_bonds_since_the_reactants": "Ti50–F67, Ti51–C65, Ti51–H66, Ti54–F67, Ti54–F69, Ti55–F69, Ti59–F69 and Ti62–C65 formed, and C65–F69 parted"}]}, "structures": {"about": "Positions in Å of the reacting groups and the atoms that hold them, with the vacuum along +z. The minima and saddles are r²SCAN+rVV10's. The slab is periodic in its plane, so two bonded atoms may be printed a cell apart.", "the path's start": "Ti49 1.47 0.85 12.95; Ti50 0.00 3.38 13.08; Ti51 -1.46 5.92 12.94; Ti54 2.93 3.38 12.95; Ti55 1.46 5.92 12.95; Ti59 4.39 5.92 12.98; Ti62 -2.93 3.38 12.93; C65 -0.92 3.80 16.57; H66 -1.71 4.30 15.99; F67 0.05 3.36 15.72; F68 -1.40 2.74 17.21; F69 -0.35 4.63 17.44", "the saddle": "Ti49 1.46 0.80 13.02; Ti50 -0.02 3.39 12.95; Ti51 -1.45 5.90 12.96; Ti54 2.96 3.40 13.02; Ti55 1.46 5.96 12.94; Ti59 4.39 5.91 12.95; Ti62 -2.91 3.38 12.96; C65 0.99 2.80 16.15; H66 0.05 3.34 16.05; F67 1.42 2.56 14.57; F68 0.93 1.59 16.62; F69 2.00 3.47 16.62", "the path's end": "Ti49 1.47 0.86 13.03; Ti50 -0.05 3.37 12.95; Ti51 -1.42 5.82 12.91; Ti54 2.94 3.37 13.00; Ti55 1.47 6.00 13.03; Ti59 4.37 5.91 13.02; Ti62 -2.85 3.46 13.03; C65 -1.16 4.60 14.49; H66 -1.32 5.66 14.86; F67 1.43 2.60 14.20; F68 -0.99 3.84 15.62; F69 2.86 5.07 14.22"}, "notes_on_the_results": {"doubts": ["This slab's lowest state is magnetic in r²SCAN+rVV10, and more weakly so in RPBE, which wasn't checked against a measurement.", "The program warned of the lowest product in rev-vdW-DF2 (unconfirmed state).", "By the path's end, C65–F69 parted too. The search didn't ask for that, and the energies include it."]}, "run_times": ["search for the step's paths with the learned potential PET-MAD and D3(BJ) (69 atoms): 2,408 s on 16 vCPUs (AMD EPYC).", "starts for a second search with the learned potential PET-MAD and D3(BJ) (69 atoms): 171 s on 8 vCPUs (AMD EPYC).", "searches for saddles and their ends with a learned potential, and not DFT (69 atoms): 198 s on one shared H100.", "r²SCAN+rVV10 relaxation, with the learned potential PET-MAD choosing the steps, 9 runs (64 to 69 atoms): 380 to 3,734 s each on 32 vCPUs (AMD EPYC 9755, Intel Xeon, Intel Xeon 6975P-C, Intel Xeon Platinum 8488C).", "r²SCAN+rVV10 single point, with a search for lower electronic states, 12 runs (64 to 69 atoms): 277 to 783 s each on 32 vCPUs (AMD EPYC, AMD EPYC 9755, Intel Xeon, Intel Xeon 6975P-C, Intel Xeon Platinum 8488C).", "r²SCAN+rVV10 relaxation of a molecule in the DFT code, with the learned potential PET-MAD choosing the steps (5 atoms): 20 s on 8 vCPUs (AMD EPYC).", "r²SCAN+rVV10 single point of a molecule in the DFT code, with a search for lower electronic states (5 atoms): 22 s on 8 vCPUs (AMD EPYC).", "r²SCAN+rVV10 search for saddles and their ends in the DFT code, with the learned potential PET-MAD choosing the steps (69 atoms): 11,173 s on 32 vCPUs (Intel Xeon).", "rev-vdW-DF2 single point, with a search for lower electronic states, 2 runs (64 to 69 atoms): 583 to 1,038 s each on 32 vCPUs (AMD EPYC, Intel Xeon 6975P-C).", "RPBE single point, with a search for lower electronic states, 2 runs (64 to 69 atoms): 484 to 1,371 s each on 32 vCPUs (Intel Xeon, Intel Xeon Platinum 8488C).", "rev-vdW-DF2 single point of a molecule in the DFT code, with a search for lower electronic states (5 atoms): 11 s on 8 vCPUs (AMD EPYC).", "RPBE single point of a molecule in the DFT code, with a search for lower electronic states (5 atoms): 7 s on 8 vCPUs (AMD EPYC).", "rev-vdW-DF2 single points on 3 structures in the DFT code, with a search for lower electronic states (69 atoms): 1,758 s on 32 vCPUs (AMD EPYC).", "RPBE single points on 3 structures in the DFT code, with a search for lower electronic states (69 atoms): 1,220 s on 32 vCPUs (Intel Xeon).", "r²SCAN+rVV10 force constants by finite differences in the DFT code, 4 runs (64 to 69 atoms): 827 to 4,030 s each on 32 vCPUs (AMD EPYC, Intel Xeon).", "r²SCAN+rVV10 force constants by finite differences in the DFT code (5 atoms): 59 s on 8 vCPUs (AMD EPYC)."]}